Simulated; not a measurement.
{"formula": "TaMn2", "space_group": "P6_3/mmc", "property": "relaxed structure and ground state", "method": {"name": "LDA", "program": "dft", "in_general": "The crystal is relaxed with density functional theory in a plane-wave PAW code, using LDA, the local density approximation, with spin. DFT starts from a learned potential's guess (PET-MAD or PET-OMat) where that lies near the starting structure, and from the starting structure too where the guess goes far. A few collinear magnetic orders are tried wherever a moment survives, and the relaxation keeps the starting symmetry unless such an order lowers it. All this is at 0 K, for perfectly ordered crystals, without zero-point energy, spin–orbit coupling, a Hubbard U or long-range dispersion forces.", "caveats": ["Its PAW files were made for PBE, and in tests two programs' LDA formation energies typically differed by 0.01 eV per atom, and by 0.02 in oxides."]}, "values": {"volume_Å3_per_atom": 12.36, "density_g_per_cm3": 13.03, "formation_energy_eV_per_atom": -0.217, "band_gap_eV": 0.0, "magnetic_order": "none"}, "structure": {"cell": {"a": 4.706, "c": 7.731}, "sites": [["Ta", "4f", "1/3", "2/3", 0.0627], ["Mn", "2a", 0, 0, 0], ["Mn", "6h", 0.8281, 0.6562, 0.25]], "relaxed_in": "LDA", "starting_structure": "a calculated one from the Materials Project", "before_relaxation": {"space_group": "P6_3/mmc", "cell": {"a": 4.952, "c": 7.869}, "sites": [["Ta", "4f", "1/3", "2/3", 0.0603], ["Mn", "2a", 0, 0, 0], ["Mn", "6h", 0.8301, 0.6602, 0.25]]}}, "notes_on_the_results": {"notes": ["Relaxed TaMn₂: space group P6_3/mmc, 12 atoms in the primitive cell, 12.36 Å³ per atom, 13.03 g/cm³", "Neighbours: Ta has 12 Mn (3 at 2.75 and 9 at 2.76 Å) and 4 Ta (3 at 2.88 and 1 at 2.90 Å). Mn1 has 6 Mn at 2.39 Å and 6 Ta at 2.76 Å [icosahedron]. Mn2 has 6 Mn (2 at 2.28, 2 at 2.39 and 2 at 2.43 Å) and 6 Ta (2 at 2.75 and 4 at 2.76 Å) [icosahedron].", "Formation energy: −0.217 eV per atom, from bcc Ta (space group Im-3m) and α-Mn (space group I-43m).", "Magnetism: no moments. No lower state came from starting with parallel or opposed spins.", "Band gap (LDA): none, so it is a metal. The density of states at the Fermi level, averaged over about 0.1 eV, is 1.53 per eV per atom."]}, "run_times": {"this_calculation": ["LDA single point, 11 runs (12 atoms): from 5 s (320 k-points, light settings) to 20 s (320 k-points, spin-polarised, light settings) on 4 vCPUs, summing to 1.9 min.", "LDA single point, 6 runs (spin-polarised, light settings): from 18 s (12 atoms, 320 k-points) to 74 s (24 atoms, 120 k-points) on 16 vCPUs, summing to 4.5 min.", "LDA relaxation (12 atoms, 320 k-points, 8 steps): 10 s on 4 vCPUs (AMD EPYC).", "LDA relaxation, 6 runs (spin-polarised): from 16 s (12 atoms, 320 k-points, 9 steps) to 48 s (12 atoms, 320 k-points, 7 steps) on 16 vCPUs, summing to 3.0 min.", "LDA single point, 3 runs (12 atoms, 245 k-points, spin-polarised, light settings): 13 to 33 s each on 4 vCPUs (AMD EPYC), summing to 77 s.", "LDA single point with band energies (12 atoms, 405 k-points, bands at 138 k-points): 13 s on 4 vCPUs (AMD EPYC).", "Together these used 2.2 vCPU-hours."]}}